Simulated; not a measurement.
{"series": "The slip by 1/3[1 -1 0 0] on (0 0 0 1) in hcp crystals", "what_changes": "the crystal", "about": "These values are gathered from the members' own records, and the series may have further members that aren't given here. A pair of members is compared in the methods that have both. The methods disagree on it if two put it in opposite orders, each by more than any stated margin, and it's otherwise too close to tell if one is within that margin. Signs are counted likewise. A percentage is null where the mean size is within the margin. Agreement between methods doesn't show that they're right.", "quantities": [{"quantity": "the highest energy on the straight path, in mJ/m²", "methods_and_checks": [{"for": ["Be", "Mg", "Sc", "Ti", "Zn", "Y", "Zr", "Ru", "Cd", "Hf", "Re", "Os"], "about": "r²SCAN relaxed a member in the DFT code, with plane waves and PAW, and any other functional is a single point on that structure, scaled to its own volume but for HSE06 and TASK. The energy of slip hasn't been checked against measurements."}, {"for": ["Co"], "about": "The energy of slip hasn't been checked against measurements."}], "members": [{"member": "Be", "r2SCAN": 858.0, "PBEsol": 830.0, "RPBE": 804.0, "LDA": 856.0}, {"member": "Mg", "r2SCAN": 113.0, "PBEsol": 94.5, "RPBE": 87.8, "LDA": 97.0}, {"member": "Sc", "r2SCAN": 250.0, "PBEsol": 238.0, "RPBE": 228.0, "LDA": 229.0}, {"member": "Ti", "note": "r²SCAN gave atoms moments of up to 0.56 μB, though the host isn't a magnet. It tends to overstate metals' magnetism.", "r2SCAN": 462.0, "PBEsol": 408.0, "RPBE": 393.0, "LDA": 397.0}, {"member": "Co"}, {"member": "Zn", "r2SCAN": 160.0, "PBEsol": 165.0, "RPBE": 99.2, "LDA": 173.0}, {"member": "Y", "r2SCAN": 198.0, "PBEsol": 165.0, "RPBE": 180.0, "LDA": 144.0}, {"member": "Zr", "r2SCAN": 356.0, "PBEsol": 254.0, "RPBE": 290.0, "LDA": 218.0}, {"member": "Ru", "r2SCAN": 1026.0, "PBEsol": 1048.0, "RPBE": 916.0, "LDA": 1086.0}, {"member": "Cd", "r2SCAN": 68.9, "PBEsol": 76.6, "RPBE": 26.9, "LDA": 83.1}, {"member": "Hf", "note": "r²SCAN gave atoms moments of up to 0.28 μB, though the host isn't a magnet. It tends to overstate metals' magnetism.", "r2SCAN": 515.0, "PBEsol": 437.0, "RPBE": 434.0, "LDA": 416.0}, {"member": "Re", "r2SCAN": 662.0, "PBEsol": 741.0, "RPBE": 660.0, "LDA": 762.0}, {"member": "Os", "r2SCAN": 1365.0, "PBEsol": 1355.0, "RPBE": 1226.0, "LDA": 1381.0}]}]}